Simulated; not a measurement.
{"formula": "Mg3PdGa", "space_group": "Pm", "property": "Bader charges", "method": {"name": "r²SCAN, with Bader's analysis of the density", "program": "our DFT code", "known_error": "In our tests on over 100 crystals, our DFT code's and VASP's mean charges of an element differed by 0.01 e in the median, and by about 0.3 e at most, in perchlorates, where our DFT code's match a calculation with all the electrons."}, "notes": ["Sites are numbered by element in the order of the structure's list, and are given only where an element's atoms differ by 0.05 e or more.", "A Bader charge is not an oxidation state: in a salt it's usually smaller, and in an alloy it also counts how the atoms share the space.", "Our own script averages the atoms' charges, and gives any maximum of the density on a bond between two like atoms of a non-metal or metalloid to those atoms.", "Electrons between the atoms, as in an electride, count as an atom's unless the density has a maximum there."], "caution": "The crystal's structure or ground state is in some doubt; see the notes after the results.", "structure": {"cell": {"a": 5.546, "b": 4.451, "c": 7.917, "beta": 109.32}, "sites": [["Mg", "1a", 0, 0, 0], ["Mg", "1a", 0.0874, 0, 0.4354], ["Mg", "1a", 0.3914, 0, 0.8085], ["Mg", "1a", 0.6301, 0, 0.5232], ["Mg", "1b", 0.2875, 0.5, 0.2526], ["Mg", "1b", 0.9682, 0.5, 0.714], ["Pd", "1b", 0.4033, 0.5, 0.6167], ["Pd", "1b", 0.8014, 0.5, 0.3402], ["Ga", "1a", 0.5774, 0, 0.1678], ["Ga", "1b", 0.689, 0.5, 0.9817]], "relaxed_in": "r²SCAN", "starting_structure": "a calculated one from the Alexandria database"}, "values": {"mean_charges_e": {"Mg": 1.32, "Pd": -2.63, "Ga": -1.32}, "charges_of_unlike_sites_e": {"Mg1": 0.79, "Mg2": 1.46, "Mg3": 1.41, "Mg4": 1.43, "Mg5": 1.47, "Mg6": 1.35, "Pd1": -3.12, "Pd2": -2.15, "Ga1": -1.4, "Ga2": -1.24}, "mean_basin_volumes_Å3": {"Mg": 8.8, "Pd": 36.0, "Ga": 29.8}}, "ground_state": {"method": "r²SCAN", "program": "our DFT code", "energy_above_hull_meV_per_atom": 84, "magnetic_order": "none"}, "notes_on_the_results": {"notes": ["The remaining notes are on the crystal's structure and ground state.", "Started from a learned potential's guess instead, DFT relaxes the crystal into another form, with space group Pm and 19.09 Å³ per atom, which is 9 meV per atom lower.", "Another structure of this formula, one from Alexandria in space group Pmmn, lies 57 meV per atom below the crystal."]}, "run_times": {"this_property": ["Our DFT code, r²SCAN single point with Bader charges (10 atoms, 490 k-points): 31 s on 16 vCPUs (Intel Xeon)."]}}